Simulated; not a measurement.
{"fragment": "H2", "formula": "H2", "covered_by": "CO*, 14 in the cell, or 12.5 a nm²", "face": "Mo(110)", "about": "Part of a network of reactions for the thermal atomic layer deposition of Mo on itself. The slab was cut from the crystal at rev-vdW-DF2's lattice (a = 3.149 Å), and is 6.7 Å thick, with its lowest 50% of atoms held. In rev-vdW-DF2's tests of this slab with Cl, CO and an adatom, a finer k-mesh than the energies' moved an energy of adsorption by up to 0.03 eV (1.5%), a wider cell (where the site was the same) by 0.02 eV (0.8%), and more held layers by 0.02 eV (0.9%), where the percentages are of those energies' mean size. ", "method": "Plane-wave PAW DFT in our DFT code. rev-vdW-DF2 made the structures and vibrations, from starts that learned potentials proposed, and r²SCAN+rVV10, optB88-vdW and RPBE are single points on those structures. optB88-vdW is close kin to rev-vdW-DF2, so their agreement shows little. RPBE has no dispersion, so it binds large fragments too weakly, to the slab and to each other. A star marks what is adsorbed. Energies are electronic, with no zero-point energy unless they say so. PET-MAD ran with D3 dispersion. The slab is Mo64, with its lowest 32 atoms held, in a cell of 1.12 nm² by 25 Å, with a dipole correction. Its k-mesh is 2×2 shifted for structures and 3×3 for energies, which are extrapolated from a Gaussian smearing of 0.2 eV. Each energy had a search for lower electronic states. rev-vdW-DF2's also tested for a magnet, and the other methods have spin only where it found one. In a bond or a structure the slab's atoms are marked (s) and the layer's (l), and z is from the slab's highest atom under the layer alone. Atoms count as bonded within 1.22 times the sum of their covalent radii plus 0.1 Å, and hollows of different stacking aren't told apart. Wavenumbers are with the slab held still, so by the reduced mass the stretch of a bond to one of its atoms is too low, by up to about half where that atom is much the lighter. The layer is held still too, so the stretch of a heavy atom's bond to one of its light atoms can be several times too low. The layer's copies are spectators, and whatever the equation names is added to them. Every structure has that same count, which stay whole on the slab but are arranged anew, and its energy is taken against the layer alone, as its own search arranged it, which needn't be the lowest way. What is added can squeeze the spectators into the rest of a small cell, which can cost more than on a wide face at this coverage. Only a metal atom that is added, bare or in a complex, may bond to spectators, and not if one of its ligands is their like. Any other bond to one counts as another species, and so as another step. Whether such a layer would form, or last at a process's temperature, isn't tested here.", "the_layer_alone_in_rev-vdW-DF2": {"copies_by_their_bonds": {"C to 1 Mo": 6, "C to 2 Mo": 4, "C to 3 Mo": 4}}, "known_errors": ["Against 9 binding energies of H, O and small molecules on Ru, Rh and Ir, derived from measurements, the mean absolute error was 0.33 eV (29% of the mean size) in rev-vdW-DF2, 0.49 (43%) in r²SCAN+rVV10, 0.33 (29%) in optB88-vdW and 0.29 (25%) in RPBE. In rev-vdW-DF2, all of them were too strong. RPBE's error is mostly that of NH₃ and two alkanes, which it binds too weakly or not at all. In rev-vdW-DF2, 7 differences between them of over 0.2 eV (0.61 on average) were 25% off, and 100% had the right sign. So rev-vdW-DF2 missed our pass mark (0.2 eV and 25%, with differences under 50% off and 85% right in sign). Trends between faces are barely tested. No measured case had a halogen, a precursor or a large ligand, or was on Mo or a compound.", "That check is of clean faces. Among spectators only two values were checked, water's binding among O on Ru and CO's barrier to burning among O on Rh (with 0.44 of a layer, against the measured 0.5), and the mean absolute error was 0.18 eV (20% of the mean size) in rev-vdW-DF2, 0.33 (37%) in r²SCAN+rVV10, 0.18 (21%) in optB88-vdW and 0.27 (30%) in RPBE. These are too few for a pass.", "A lower arrangement may exist. A fragment that is no step's reactant has seldom had such a start.", "Of 161 random states and tops on covered faces, a search twice as long from another seed found one lower by over 0.1 eV for 29 (18%), by 1.12 eV at most, and only a higher one for 25. It found one for 1 of the 2 that had none.", "In 14 random cases with no spin in the narrower cells, VASP's r²SCAN+rVV10 gave the saddles' heights over their two ends within 0.008 eV of this program's on average (1.0% of their mean size), and 0.04 eV at worst."], "search": "The learned potential PET-MAD relaxed 56 starts, and then 32 changes to the lowest. The starts brought the free molecule down onto the layer or into a hole in it, or took its poses from the clean face, so a lower form may lie behind a barrier. Another learned potential relaxed the lowest again. DFT relaxed 5 of the proposed structures.", "reaction": "H2(g) → H2*", "its_energy_eV": {"covered": {"rev-vdW-DF2": -0.04, "r²SCAN+rVV10": -0.03, "optB88-vdW": -0.06, "RPBE": 0.0, "range": "0.06 eV, of values near zero (0.03 eV without RPBE)", "signs": "too near zero to tell"}, "clean": {"rev-vdW-DF2": -0.4, "r²SCAN+rVV10": -0.49, "optB88-vdW": -0.35, "RPBE": -0.21}}, "rise_from_the_clean_face_eV": {"rev-vdW-DF2": 0.36, "r²SCAN+rVV10": 0.46, "optB88-vdW": 0.29, "RPBE": 0.21, "range": "0.25 eV, 76% of their mean size (0.17 eV without RPBE)", "signs": "agree"}, "entrance": {"about": "A rough estimate of what it costs to get through the layer. PET-MAD pressed the molecule through the layer onto the slab and lifted it off in several ways, and DFT relaxed only the highest point of the lowest one or two, with the height of its centre held and springs that keep its bonds from stretching far, which can raise it. A point whose layer then moved by over 0.8 Å is passed over, so the easiest way in may be lower. It lay 2.2 Å from the slab. That is no saddle, it includes any rearranging of the layer, and the factor has no entropy. The layer moved by up to 0.4 Å in that relaxation, so a point further in may lie higher.", "above_the_free_molecule_eV": {"r²SCAN+rVV10": 1.1, "optB88-vdW": 1.2, "RPBE": 1.59, "signs": "agree"}, "°C": [200, 300, 400], "log10_Boltzmann_factor": {"rev-vdW-DF2": [-12.4, -10.3, -8.7], "r²SCAN+rVV10": [-11.8, -9.7, -8.3], "optB88-vdW": [-12.8, -10.6, -9.0], "RPBE": [-16.9, -13.9, -11.9], "range": [5.1, 4.2, 3.6], "range_without_RPBE": [1.0, 0.9, 0.7]}}, "in_rev-vdW-DF2": {"bonded": "it lies clear of the slab", "bonded_on_the_clean_face": "H to 1 Mo (×2)", "bonds_to_the_slab_Å": "none, and the nearest contact is 5.46 Å", "own_bonds_Å": {"H1–H2": 0.75}, "bader_charge_e": 0.01, "bader_charges_e": {"H1": 0.0, "H2": 0.0}, "work_function_eV": {"the_layer_alone": 6.69, "with_it": 6.68}, "wavenumbers_cm-1": "47 92 108 119 142 4300", "to_the_nearest_spectators_Å": ["H1–O(l) 3.02", "H2–O(l) 3.02", "H2–O(l) 3.33"], "structure_Å": "H1 0.00 0.00 5.45; H2 -0.75 -0.07 5.45; O(l) 1.10 -0.75 2.74; O(l) -1.81 0.73 2.74; O(l) -1.48 -2.20 3.00"}, "notes": ["H2* is bound differently on the clean face (H to 1 Mo (×2)), so the two faces' values are of unlike states."], "doubts": ["Some of these results are doubtful; see the notes after them."], "notes_on_the_results": {"doubts": ["On PET-MAD 17 of 40 starts of H2* on the clean face broke up, so it may split as it lands. Its state is only the lowest that stayed whole."]}, "run_times": ["a search for a fragment's layers with the learned potential PET-MAD (104 atoms): 2,762 s on 16 vCPUs (AMD EPYC).", "anneals by molecular dynamics, and relaxations with a learned potential, and not DFT (92 atoms): 118 s on one shared H100.", "relaxations with a learned potential, and not DFT, 2 runs (92 to 94 atoms): 1 to 2 s each on one shared H100.", "rev-vdW-DF2 relaxation of a slab in our DFT code, 9 runs (92 to 94 atoms): 68 to 346 s each on 16 vCPUs (AMD EPYC, Intel Xeon).", "rev-vdW-DF2 single point on a slab in our DFT code, with a search for lower electronic states, 6 runs (92 to 94 atoms): 21 to 535 s each on 16 vCPUs (AMD EPYC, Intel Xeon).", "a search for a fragment's poses with the learned potential PET-MAD (66 atoms): 113 s on 16 vCPUs (AMD EPYC).", "a search for a fragment's poses among spectators with the learned potential PET-MAD (94 atoms): 776 s on 16 vCPUs (Intel Xeon).", "r²SCAN+rVV10 single point on a slab in our DFT code, with a search for lower electronic states, 4 runs (92 to 94 atoms): 139 to 208 s each on 16 vCPUs (AMD EPYC).", "optB88-vdW single point on a slab in our DFT code, with a search for lower electronic states, 4 runs (92 to 94 atoms): 37 to 78 s each on 16 vCPUs (AMD EPYC, Intel Xeon).", "RPBE single point on a slab in our DFT code, with a search for lower electronic states, 4 runs (92 to 94 atoms): 37 to 78 s each on 16 vCPUs (AMD EPYC).", "rev-vdW-DF2 force constants of an adsorbate by finite differences in our DFT code (94 atoms): 266 s on 16 vCPUs (AMD EPYC).", "rev-vdW-DF2 relaxation with a molecule's height held in our DFT code, with the learned potential PET-MAD choosing the steps, 2 runs (94 atoms): 94 to 166 s each on 16 vCPUs (AMD EPYC)."]}